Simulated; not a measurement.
{"series": "Added H atoms in amorphous Ga₂O₃", "what_changes": "the site", "about": "These values are gathered from the members' own records, and the series may have further members that aren't given here. A pair of members is compared in the methods that have both. The methods disagree on it if two put it in opposite orders, each by more than any stated margin, and it's otherwise too close to tell if one is within that margin. Signs are counted likewise. A percentage is null where the mean size is within the margin. Agreement between methods doesn't show that they're right.", "quantities": [{"quantity": "the level (+1/−1) from the conduction edge, in eV", "methods_and_checks": ["Plane-wave PAW DFT, in periodic amorphous cells of about 72 metal atoms that a learned potential quenched and r²SCAN relaxed. r²SCAN found the structures, and the hybrids are single points there. DD-PBE0 has 1/ε∞ of exact exchange, and HISS is a double range-separated hybrid. \"HSE06, relaxed\" is no single point, but has each structure converged again in HSE06. At each charge DFT relaxed starting structures about the site, and for a full shell that stayed there a learned potential proposed more. The lowest form at the site was taken, which needn't be the lowest in the cell. Where hops were searched, it then settled, step by step, into any lower minimum that it reaches with its electrons kept, either over less than 0.2 eV or, if that minimum is no hop away, by a way no higher than its lowest hop. Values are for the settled form unless they say otherwise. H was searched throughout one sphere, of radius 3.5 Å about an O, so its forms lie at different places. At +1 it's a hydroxyl. At −1 it was searched as H⁻ on metal, and separately as a hydroxyl beside two electrons that metals trap within 4.2 Å of the H, and a level takes the lower of those in each method unless it says otherwise. That second search mostly began by drawing two metals together as the O between them made way. It had no learned potential, hops or settling, so how fast its form arises is unknown, and charge 0 wasn't started from it. A formation energy has the Fermi level at the conduction edge, counts O from ½O₂ and H from ½H₂ at rest, and has Kumagai and Oba's correction for a charge's images. A level (q/q′) is the Fermi level at which those charges tie. Levels are counted from the same method's conduction edge in the perfect cell, with its atoms at rest, so a negative one is in the gap and a positive one in the band. A site that has no such form, as one that traps nothing, has no value. From each method's conduction edge, 29 levels lay on average 0.57 eV higher in r²SCAN than in the RPA with G₀W₀'s edge, and 0.40 higher in HSE06 (19 and 14% of G₀W₀'s gap). DD-PBE0's and HISS's differed from the RPA's by 2 and 5% of it (root mean squares), though their gaps are 17% wider. In a larger sample r²SCAN's offset from the RPA was about 60% greater in Ga₂O₃ than in In-rich films, and HSE06's 35% (from seven and eight levels), so both probably understate a fall in levels with Ga. Shallow forms may ionise in a larger cell, and are commonest in films with little Ga. We found no measured thermodynamic level or formation energy of this defect in an amorphous film, so those and their trends with composition are unchecked. r²SCAN and HSE06 make H a shallow donor in crystalline ZnO, In₂O₃ and β-Ga₂O₃, as H or muonium is observed to be, while DD-PBE0 and HISS put its (+1/−1) level 0.3 eV under β-Ga₂O₃'s conduction edge. In dense amorphous InGaZnO₄ each method makes the lowest H⁺ stabler than the lowest H⁻ up to the conduction edge, in all eight cells, and in HSE06 no neutral atom was stable at any of 58 sites, as measured carriers and muons imply. A hydroxyl beside two trapped electrons, which was searched after that check, is stabler than the cell's lowest H⁺ at the edge in one of them in DD-PBE0 and HISS, and in none in r²SCAN or HSE06. With no bar set, H⁻'s filled level there (at the 50 or so sites where it stood out from the valence band) was on average 27% shallower in HSE06 than a measured state that grows with H but may be OH's, and 3 to 6% deeper in HISS and DD-PBE0. Five of hydrogen's harmonic wavenumbers in crystalline ZnO and In₂O₃ were 5.3% from measured ones in r²SCAN (root mean square, with the stretches' anharmonicity taken out), which just misses our bar of 5%. HSE06's gap of amorphous InGaZnO₄ is 21% under measured ones, and DD-PBE0's and HISS's are 8 to 9% over."], "members": [{"member": "cell 1, site 107", "r²SCAN": 0.4, "HSE06": 0.17, "DD-PBE0": -0.36, "HISS": -0.2}, {"member": "cell 1, site 108", "r²SCAN": 0.22, "HSE06": 0.01, "DD-PBE0": -0.53, "HISS": -0.41, "HSE06, relaxed": -0.02}, {"member": "cell 1, site 178", "r²SCAN": 0.41, "HSE06": 0.17, "DD-PBE0": -0.31, "HISS": -0.13, "HSE06, relaxed": 0.15}, {"member": "cell 1, site 80", "r²SCAN": 0.3, "HSE06": 0.09, "DD-PBE0": -0.45, "HISS": -0.28, "HSE06, relaxed": 0.07}, {"member": "cell 2, site 103", "r²SCAN": 0.29, "HSE06": 0.01, "DD-PBE0": -0.53, "HISS": -0.39, "HSE06, relaxed": -0.01}, {"member": "cell 2, site 114", "r²SCAN": 0.49, "HSE06": 0.24, "DD-PBE0": -0.28, "HISS": -0.12, "HSE06, relaxed": 0.21}, {"member": "cell 2, site 148", "HSE06": 0.0, "DD-PBE0": -0.53, "HISS": -0.39, "HSE06, relaxed": -0.02}, {"member": "cell 2, site 154", "r²SCAN": -0.05, "DD-PBE0": -0.82, "HISS": -0.69, "HSE06, relaxed": -0.3}, {"member": "cell 3, site 104", "HSE06": 0.05, "HISS": -0.22, "HSE06, relaxed": 0.03}, {"member": "cell 3, site 144", "r²SCAN": 0.32, "HSE06": 0.09, "DD-PBE0": -0.42, "HISS": -0.21, "HSE06, relaxed": 0.07}, {"member": "cell 3, site 148", "r²SCAN": 0.51, "HSE06": 0.28, "DD-PBE0": -0.23, "HISS": -0.05}, {"member": "cell 3, site 165", "r²SCAN": 0.23, "HSE06": -0.01, "DD-PBE0": -0.53, "HISS": -0.36, "HSE06, relaxed": -0.02}, {"member": "cell 4, site 104", "r²SCAN": -0.07, "DD-PBE0": -0.8, "HSE06, relaxed": -0.3}, {"member": "cell 4, site 168", "r²SCAN": 0.07, "HSE06": -0.13, "DD-PBE0": -0.63, "HISS": -0.45, "HSE06, relaxed": -0.16}, {"member": "cell 4, site 179", "r²SCAN": 0.11, "HSE06": -0.14, "DD-PBE0": -0.69, "HSE06, relaxed": -0.16}, {"member": "cell 4, site 93", "r²SCAN": 0.22, "HSE06": 0.02, "DD-PBE0": -0.5, "HISS": -0.37, "HSE06, relaxed": 0.0}, {"member": "cell 5, site 112", "r²SCAN": 0.08, "HSE06": -0.11, "DD-PBE0": -0.6, "HISS": -0.4, "HSE06, relaxed": -0.15}, {"member": "cell 5, site 116", "r²SCAN": 0.06, "HSE06": -0.2, "DD-PBE0": -0.73, "HISS": -0.57, "HSE06, relaxed": -0.23}, {"member": "cell 5, site 136", "r²SCAN": 0.28, "HSE06": 0.01, "DD-PBE0": -0.55, "HISS": -0.47, "HSE06, relaxed": -0.01}, {"member": "cell 5, site 165", "r²SCAN": 0.56, "HSE06": 0.32, "DD-PBE0": -0.2, "HISS": -0.06, "HSE06, relaxed": 0.28}, {"member": "cell 6, site 102", "r²SCAN": 0.53, "HSE06": 0.34, "DD-PBE0": -0.18, "HISS": -0.02, "HSE06, relaxed": 0.28}, {"member": "cell 6, site 112", "r²SCAN": 0.33, "HSE06": 0.12, "DD-PBE0": -0.43, "HISS": -0.3}, {"member": "cell 6, site 126", "HSE06": -0.03, "DD-PBE0": -0.59, "HISS": -0.49, "HSE06, relaxed": -0.05}, {"member": "cell 6, site 144", "r²SCAN": 0.24, "HSE06": 0.01, "DD-PBE0": -0.5, "HISS": -0.33, "HSE06, relaxed": -0.01}, {"member": "cell 7, site 131", "r²SCAN": 0.54, "HSE06": 0.32, "DD-PBE0": -0.21, "HISS": -0.07, "HSE06, relaxed": 0.29}, {"member": "cell 7, site 166", "r²SCAN": 0.46, "DD-PBE0": -0.23, "HISS": -0.02}, {"member": "cell 7, site 179", "r²SCAN": 0.34, "HSE06": 0.16, "DD-PBE0": -0.32, "HISS": -0.09, "HSE06, relaxed": 0.14}, {"member": "cell 7, site 75", "r²SCAN": 0.15, "HSE06": -0.12, "DD-PBE0": -0.68, "HISS": -0.62, "HSE06, relaxed": -0.15}, {"member": "cell 8, site 121", "r²SCAN": 0.46, "HSE06": 0.22, "DD-PBE0": -0.3, "HISS": -0.09, "HSE06, relaxed": 0.2}, {"member": "cell 8, site 129", "r²SCAN": 0.01, "HSE06": -0.19, "HISS": -0.52, "HSE06, relaxed": -0.21}, {"member": "cell 8, site 156", "r²SCAN": 0.15, "HSE06": -0.12, "HISS": -0.49, "HSE06, relaxed": -0.15}, {"member": "cell 8, site 83", "r²SCAN": 0.38, "HSE06": 0.13, "DD-PBE0": -0.39, "HISS": -0.22, "HSE06, relaxed": 0.11}]}, {"quantity": "the level (+1/−1) from the conduction edge once each charge has made the most downhill of its lowest few hops, if any, in eV", "methods_and_checks": ["Plane-wave PAW DFT, in periodic amorphous cells of about 72 metal atoms that a learned potential quenched and r²SCAN relaxed. r²SCAN found the structures, and the hybrids are single points there. DD-PBE0 has 1/ε∞ of exact exchange, and HISS is a double range-separated hybrid. \"HSE06, relaxed\" is no single point, but has each structure converged again in HSE06. At each charge DFT relaxed starting structures about the site, and for a full shell that stayed there a learned potential proposed more. The lowest form at the site was taken, which needn't be the lowest in the cell. Where hops were searched, it then settled, step by step, into any lower minimum that it reaches with its electrons kept, either over less than 0.2 eV or, if that minimum is no hop away, by a way no higher than its lowest hop. Values are for the settled form unless they say otherwise. H was searched throughout one sphere, of radius 3.5 Å about an O, so its forms lie at different places. At +1 it's a hydroxyl. At −1 it was searched as H⁻ on metal, and separately as a hydroxyl beside two electrons that metals trap within 4.2 Å of the H, and a level takes the lower of those in each method unless it says otherwise. That second search mostly began by drawing two metals together as the O between them made way. It had no learned potential, hops or settling, so how fast its form arises is unknown, and charge 0 wasn't started from it. A formation energy has the Fermi level at the conduction edge, counts O from ½O₂ and H from ½H₂ at rest, and has Kumagai and Oba's correction for a charge's images. A level (q/q′) is the Fermi level at which those charges tie. Levels are counted from the same method's conduction edge in the perfect cell, with its atoms at rest, so a negative one is in the gap and a positive one in the band. A site that has no such form, as one that traps nothing, has no value. From each method's conduction edge, 29 levels lay on average 0.57 eV higher in r²SCAN than in the RPA with G₀W₀'s edge, and 0.40 higher in HSE06 (19 and 14% of G₀W₀'s gap). DD-PBE0's and HISS's differed from the RPA's by 2 and 5% of it (root mean squares), though their gaps are 17% wider. In a larger sample r²SCAN's offset from the RPA was about 60% greater in Ga₂O₃ than in In-rich films, and HSE06's 35% (from seven and eight levels), so both probably understate a fall in levels with Ga. Shallow forms may ionise in a larger cell, and are commonest in films with little Ga. We found no measured thermodynamic level or formation energy of this defect in an amorphous film, so those and their trends with composition are unchecked. r²SCAN and HSE06 make H a shallow donor in crystalline ZnO, In₂O₃ and β-Ga₂O₃, as H or muonium is observed to be, while DD-PBE0 and HISS put its (+1/−1) level 0.3 eV under β-Ga₂O₃'s conduction edge. In dense amorphous InGaZnO₄ each method makes the lowest H⁺ stabler than the lowest H⁻ up to the conduction edge, in all eight cells, and in HSE06 no neutral atom was stable at any of 58 sites, as measured carriers and muons imply. A hydroxyl beside two trapped electrons, which was searched after that check, is stabler than the cell's lowest H⁺ at the edge in one of them in DD-PBE0 and HISS, and in none in r²SCAN or HSE06. With no bar set, H⁻'s filled level there (at the 50 or so sites where it stood out from the valence band) was on average 27% shallower in HSE06 than a measured state that grows with H but may be OH's, and 3 to 6% deeper in HISS and DD-PBE0. Five of hydrogen's harmonic wavenumbers in crystalline ZnO and In₂O₃ were 5.3% from measured ones in r²SCAN (root mean square, with the stretches' anharmonicity taken out), which just misses our bar of 5%. HSE06's gap of amorphous InGaZnO₄ is 21% under measured ones, and DD-PBE0's and HISS's are 8 to 9% over."], "members": [{"member": "cell 1, site 107", "r²SCAN": 0.52, "HSE06": 0.35, "DD-PBE0": -0.16, "HISS": 0.05}, {"member": "cell 1, site 108", "r²SCAN": 0.22, "HSE06": 0.01, "DD-PBE0": -0.53, "HISS": -0.41, "HSE06, relaxed": -0.02}, {"member": "cell 1, site 178", "r²SCAN": 0.41, "HSE06": 0.17, "DD-PBE0": -0.31, "HISS": -0.13, "HSE06, relaxed": 0.15}, {"member": "cell 1, site 80", "r²SCAN": 0.3, "HSE06": 0.09, "DD-PBE0": -0.45, "HISS": -0.28, "HSE06, relaxed": 0.07}, {"member": "cell 2, site 103", "r²SCAN": 0.36, "HSE06": 0.1, "HISS": -0.29, "HSE06, relaxed": 0.07}, {"member": "cell 2, site 114", "r²SCAN": 0.49, "HSE06": 0.24, "DD-PBE0": -0.28, "HISS": -0.12, "HSE06, relaxed": 0.21}, {"member": "cell 2, site 148", "HSE06": 0.0, "DD-PBE0": -0.53, "HISS": -0.39, "HSE06, relaxed": -0.02}, {"member": "cell 2, site 154", "r²SCAN": -0.05, "DD-PBE0": -0.82, "HISS": -0.69, "HSE06, relaxed": -0.3}, {"member": "cell 3, site 104", "HSE06": 0.05, "HISS": -0.22, "HSE06, relaxed": 0.03}, {"member": "cell 3, site 144", "r²SCAN": 0.32, "HSE06": 0.09, "DD-PBE0": -0.42, "HISS": -0.21, "HSE06, relaxed": 0.07}, {"member": "cell 3, site 148", "r²SCAN": 0.51, "HSE06": 0.28, "DD-PBE0": -0.23, "HISS": -0.05}, {"member": "cell 3, site 165", "r²SCAN": 0.23, "HSE06": -0.01, "DD-PBE0": -0.53, "HISS": -0.36, "HSE06, relaxed": -0.02}, {"member": "cell 4, site 104", "r²SCAN": -0.07, "DD-PBE0": -0.8, "HSE06, relaxed": -0.3}, {"member": "cell 4, site 168", "r²SCAN": 0.07, "HSE06": -0.13, "DD-PBE0": -0.63, "HISS": -0.45, "HSE06, relaxed": -0.16}, {"member": "cell 4, site 179", "r²SCAN": 0.11, "HSE06": -0.14, "DD-PBE0": -0.69, "HSE06, relaxed": -0.16}, {"member": "cell 4, site 93", "r²SCAN": 0.22, "HSE06": 0.02, "DD-PBE0": -0.5, "HISS": -0.37, "HSE06, relaxed": 0.0}, {"member": "cell 5, site 112", "r²SCAN": 0.08, "HSE06": -0.11, "DD-PBE0": -0.6, "HISS": -0.4, "HSE06, relaxed": -0.15}, {"member": "cell 5, site 116", "r²SCAN": 0.06, "HSE06": -0.2, "DD-PBE0": -0.73, "HISS": -0.57, "HSE06, relaxed": -0.23}, {"member": "cell 5, site 136", "r²SCAN": 0.33, "HSE06": 0.06, "DD-PBE0": -0.52, "HSE06, relaxed": 0.03}, {"member": "cell 5, site 165", "r²SCAN": 0.56, "HSE06": 0.32, "DD-PBE0": -0.2, "HISS": -0.06, "HSE06, relaxed": 0.28}, {"member": "cell 6, site 102", "r²SCAN": 0.53, "HSE06": 0.34, "DD-PBE0": -0.18, "HISS": -0.02, "HSE06, relaxed": 0.28}, {"member": "cell 6, site 112", "r²SCAN": 0.33, "HSE06": 0.12, "DD-PBE0": -0.43, "HISS": -0.3}, {"member": "cell 6, site 126", "HSE06": -0.03, "DD-PBE0": -0.59, "HISS": -0.49, "HSE06, relaxed": -0.05}, {"member": "cell 6, site 144", "r²SCAN": 0.24, "HSE06": 0.01, "DD-PBE0": -0.5, "HISS": -0.33, "HSE06, relaxed": -0.01}, {"member": "cell 7, site 131", "r²SCAN": 0.23, "HSE06": 0.02, "DD-PBE0": -0.47, "HISS": -0.24, "HSE06, relaxed": -0.01}, {"member": "cell 7, site 166", "r²SCAN": 0.46, "DD-PBE0": -0.23, "HISS": -0.02}, {"member": "cell 7, site 179", "r²SCAN": 0.34, "HSE06": 0.16, "DD-PBE0": -0.32, "HISS": -0.09, "HSE06, relaxed": 0.14}, {"member": "cell 7, site 75", "r²SCAN": 0.23, "HSE06": 0.02, "DD-PBE0": -0.49, "HISS": -0.32, "HSE06, relaxed": 0.0}, {"member": "cell 8, site 121", "r²SCAN": 0.46, "HSE06": 0.22, "DD-PBE0": -0.3, "HISS": -0.09, "HSE06, relaxed": 0.2}, {"member": "cell 8, site 129", "r²SCAN": 0.01, "HSE06": -0.19, "HISS": -0.52, "HSE06, relaxed": -0.21}, {"member": "cell 8, site 156", "r²SCAN": 0.15, "HSE06": -0.12, "HISS": -0.49, "HSE06, relaxed": -0.15}, {"member": "cell 8, site 83", "r²SCAN": 0.38, "HSE06": 0.13, "DD-PBE0": -0.39, "HISS": -0.22, "HSE06, relaxed": 0.11}]}, {"quantity": "the formation energy at charge +1, in eV"}, {"quantity": "the formation energy at charge −1, in eV"}, {"quantity": "the level (+1/−1) from the conduction edge with H⁻ alone at −1, in eV", "methods_and_checks": ["Plane-wave PAW DFT, in periodic amorphous cells of about 72 metal atoms that a learned potential quenched and r²SCAN relaxed. r²SCAN found the structures, and the hybrids are single points there. DD-PBE0 has 1/ε∞ of exact exchange, and HISS is a double range-separated hybrid. \"HSE06, relaxed\" is no single point, but has each structure converged again in HSE06. At each charge DFT relaxed starting structures about the site, and for a full shell that stayed there a learned potential proposed more. The lowest form at the site was taken, which needn't be the lowest in the cell. Where hops were searched, it then settled, step by step, into any lower minimum that it reaches with its electrons kept, either over less than 0.2 eV or, if that minimum is no hop away, by a way no higher than its lowest hop. Values are for the settled form unless they say otherwise. H was searched throughout one sphere, of radius 3.5 Å about an O, so its forms lie at different places. At +1 it's a hydroxyl. At −1 it was searched as H⁻ on metal, and separately as a hydroxyl beside two electrons that metals trap within 4.2 Å of the H, and a level takes the lower of those in each method unless it says otherwise. That second search mostly began by drawing two metals together as the O between them made way. It had no learned potential, hops or settling, so how fast its form arises is unknown, and charge 0 wasn't started from it. A formation energy has the Fermi level at the conduction edge, counts O from ½O₂ and H from ½H₂ at rest, and has Kumagai and Oba's correction for a charge's images. A level (q/q′) is the Fermi level at which those charges tie. Levels are counted from the same method's conduction edge in the perfect cell, with its atoms at rest, so a negative one is in the gap and a positive one in the band. A site that has no such form, as one that traps nothing, has no value. From each method's conduction edge, 29 levels lay on average 0.57 eV higher in r²SCAN than in the RPA with G₀W₀'s edge, and 0.40 higher in HSE06 (19 and 14% of G₀W₀'s gap). DD-PBE0's and HISS's differed from the RPA's by 2 and 5% of it (root mean squares), though their gaps are 17% wider. In a larger sample r²SCAN's offset from the RPA was about 60% greater in Ga₂O₃ than in In-rich films, and HSE06's 35% (from seven and eight levels), so both probably understate a fall in levels with Ga. Shallow forms may ionise in a larger cell, and are commonest in films with little Ga. We found no measured thermodynamic level or formation energy of this defect in an amorphous film, so those and their trends with composition are unchecked. r²SCAN and HSE06 make H a shallow donor in crystalline ZnO, In₂O₃ and β-Ga₂O₃, as H or muonium is observed to be, while DD-PBE0 and HISS put its (+1/−1) level 0.3 eV under β-Ga₂O₃'s conduction edge. In dense amorphous InGaZnO₄ each method makes the lowest H⁺ stabler than the lowest H⁻ up to the conduction edge, in all eight cells, and in HSE06 no neutral atom was stable at any of 58 sites, as measured carriers and muons imply. A hydroxyl beside two trapped electrons, which was searched after that check, is stabler than the cell's lowest H⁺ at the edge in one of them in DD-PBE0 and HISS, and in none in r²SCAN or HSE06. With no bar set, H⁻'s filled level there (at the 50 or so sites where it stood out from the valence band) was on average 27% shallower in HSE06 than a measured state that grows with H but may be OH's, and 3 to 6% deeper in HISS and DD-PBE0. Five of hydrogen's harmonic wavenumbers in crystalline ZnO and In₂O₃ were 5.3% from measured ones in r²SCAN (root mean square, with the stretches' anharmonicity taken out), which just misses our bar of 5%. HSE06's gap of amorphous InGaZnO₄ is 21% under measured ones, and DD-PBE0's and HISS's are 8 to 9% over."], "members": [{"member": "cell 1, site 107", "r²SCAN": 0.4, "HSE06": 0.17, "DD-PBE0": -0.36, "HISS": -0.2}, {"member": "cell 1, site 108", "r²SCAN": 0.22, "HSE06": 0.01, "DD-PBE0": -0.53, "HISS": -0.41, "HSE06, relaxed": -0.02}, {"member": "cell 1, site 178", "HSE06": 0.24, "DD-PBE0": -0.28, "HISS": -0.13, "HSE06, relaxed": 0.21}, {"member": "cell 1, site 80", "r²SCAN": 0.3, "HSE06": 0.09, "DD-PBE0": -0.45, "HISS": -0.28, "HSE06, relaxed": 0.07}, {"member": "cell 2, site 103", "r²SCAN": 0.63, "HSE06": 0.37, "DD-PBE0": -0.17, "HISS": -0.04, "HSE06, relaxed": 0.35}, {"member": "cell 2, site 114", "r²SCAN": 0.55, "HSE06": 0.31, "DD-PBE0": -0.22, "HISS": -0.06, "HSE06, relaxed": 0.28}, {"member": "cell 2, site 148", "r²SCAN": 0.33, "HSE06": 0.06, "DD-PBE0": -0.5, "HISS": -0.39, "HSE06, relaxed": 0.04}, {"member": "cell 2, site 154", "r²SCAN": -0.05, "DD-PBE0": -0.82, "HISS": -0.69, "HSE06, relaxed": -0.3}, {"member": "cell 3, site 104", "r²SCAN": 0.4, "HSE06": 0.18, "DD-PBE0": -0.35, "HISS": -0.22, "HSE06, relaxed": 0.16}, {"member": "cell 3, site 144", "r²SCAN": 0.47, "DD-PBE0": -0.24, "HISS": -0.05, "HSE06, relaxed": 0.24}, {"member": "cell 3, site 148", "r²SCAN": 0.51, "HSE06": 0.32, "DD-PBE0": -0.18, "HISS": 0.04, "HSE06, relaxed": 0.3}, {"member": "cell 3, site 165", "HSE06": 0.46, "DD-PBE0": -0.06, "HISS": 0.12}, {"member": "cell 4, site 104", "r²SCAN": -0.07, "DD-PBE0": -0.8, "HISS": -0.64, "HSE06, relaxed": -0.3}, {"member": "cell 4, site 168", "r²SCAN": 0.41, "HSE06": 0.17, "DD-PBE0": -0.38, "HISS": -0.3, "HSE06, relaxed": 0.15}, {"member": "cell 4, site 179", "r²SCAN": 0.11, "HSE06": -0.14, "DD-PBE0": -0.69, "HSE06, relaxed": -0.16}, {"member": "cell 4, site 93", "r²SCAN": 0.22, "HSE06": 0.02, "DD-PBE0": -0.5, "HISS": -0.37, "HSE06, relaxed": 0.0}, {"member": "cell 5, site 112", "HSE06": 0.09, "DD-PBE0": -0.42, "HISS": -0.22, "HSE06, relaxed": 0.06}, {"member": "cell 5, site 116", "r²SCAN": 0.69, "DD-PBE0": -0.12, "HISS": -0.01, "HSE06, relaxed": 0.41}, {"member": "cell 5, site 136", "r²SCAN": 0.28, "HSE06": 0.01, "DD-PBE0": -0.55, "HISS": -0.47, "HSE06, relaxed": -0.01}, {"member": "cell 5, site 165", "r²SCAN": 0.56, "HSE06": 0.33, "DD-PBE0": -0.2, "HISS": -0.06, "HSE06, relaxed": 0.29}, {"member": "cell 6, site 102", "r²SCAN": 0.85, "HSE06": 0.62, "DD-PBE0": 0.06, "HISS": 0.16, "HSE06, relaxed": 0.57}, {"member": "cell 6, site 112", "r²SCAN": 0.37, "HSE06": 0.12, "DD-PBE0": -0.43, "HISS": -0.3, "HSE06, relaxed": 0.08}, {"member": "cell 6, site 126", "HSE06": 0.4, "DD-PBE0": -0.16, "HISS": -0.06, "HSE06, relaxed": 0.36}, {"member": "cell 6, site 144", "r²SCAN": 0.24, "HSE06": 0.04, "DD-PBE0": -0.5, "HISS": -0.33, "HSE06, relaxed": 0.01}, {"member": "cell 7, site 131", "r²SCAN": 0.54, "HSE06": 0.33, "DD-PBE0": -0.2, "HISS": -0.02, "HSE06, relaxed": 0.31}, {"member": "cell 7, site 166", "r²SCAN": 0.53, "HSE06": 0.31, "DD-PBE0": -0.21, "HISS": -0.02, "HSE06, relaxed": 0.29}, {"member": "cell 7, site 179", "r²SCAN": 0.61, "HSE06": 0.42, "DD-PBE0": -0.11, "HISS": 0.05, "HSE06, relaxed": 0.4}, {"member": "cell 7, site 75", "r²SCAN": 0.47, "HSE06": 0.22, "DD-PBE0": -0.34, "HISS": -0.26, "HSE06, relaxed": 0.2}, {"member": "cell 8, site 121", "r²SCAN": 0.63, "HSE06": 0.43, "DD-PBE0": -0.09, "HISS": 0.12, "HSE06, relaxed": 0.4}, {"member": "cell 8, site 129", "r²SCAN": 0.01, "HSE06": -0.19, "HISS": -0.52, "HSE06, relaxed": -0.21}, {"member": "cell 8, site 156", "r²SCAN": 0.15, "HSE06": -0.08, "DD-PBE0": -0.62, "HISS": -0.47, "HSE06, relaxed": -0.11}, {"member": "cell 8, site 83", "r²SCAN": 0.41, "HSE06": 0.23, "DD-PBE0": -0.28, "HISS": -0.08, "HSE06, relaxed": 0.21}]}, {"quantity": "the formation energy at charge −1 with H⁻ alone, in eV"}, {"quantity": "the energy at charge −1 of the hydroxyl beside trapped electrons, over H⁻'s, in eV", "methods_and_checks": ["Plane-wave PAW DFT, in periodic amorphous cells of about 72 metal atoms that a learned potential quenched and r²SCAN relaxed. r²SCAN found the structures, and the hybrids are single points there. DD-PBE0 has 1/ε∞ of exact exchange, and HISS is a double range-separated hybrid. \"HSE06, relaxed\" is no single point, but has each structure converged again in HSE06. At each charge DFT relaxed starting structures about the site, and for a full shell that stayed there a learned potential proposed more. The lowest form at the site was taken, which needn't be the lowest in the cell. Where hops were searched, it then settled, step by step, into any lower minimum that it reaches with its electrons kept, either over less than 0.2 eV or, if that minimum is no hop away, by a way no higher than its lowest hop. Values are for the settled form unless they say otherwise. H was searched throughout one sphere, of radius 3.5 Å about an O, so its forms lie at different places. At +1 it's a hydroxyl. At −1 it was searched as H⁻ on metal, and separately as a hydroxyl beside two electrons that metals trap within 4.2 Å of the H, and a level takes the lower of those in each method unless it says otherwise. That second search mostly began by drawing two metals together as the O between them made way. It had no learned potential, hops or settling, so how fast its form arises is unknown, and charge 0 wasn't started from it. A formation energy has the Fermi level at the conduction edge, counts O from ½O₂ and H from ½H₂ at rest, and has Kumagai and Oba's correction for a charge's images. A level (q/q′) is the Fermi level at which those charges tie. Levels are counted from the same method's conduction edge in the perfect cell, with its atoms at rest, so a negative one is in the gap and a positive one in the band. A site that has no such form, as one that traps nothing, has no value. From each method's conduction edge, 29 levels lay on average 0.57 eV higher in r²SCAN than in the RPA with G₀W₀'s edge, and 0.40 higher in HSE06 (19 and 14% of G₀W₀'s gap). DD-PBE0's and HISS's differed from the RPA's by 2 and 5% of it (root mean squares), though their gaps are 17% wider. In a larger sample r²SCAN's offset from the RPA was about 60% greater in Ga₂O₃ than in In-rich films, and HSE06's 35% (from seven and eight levels), so both probably understate a fall in levels with Ga. Shallow forms may ionise in a larger cell, and are commonest in films with little Ga. We found no measured thermodynamic level or formation energy of this defect in an amorphous film, so those and their trends with composition are unchecked. r²SCAN and HSE06 make H a shallow donor in crystalline ZnO, In₂O₃ and β-Ga₂O₃, as H or muonium is observed to be, while DD-PBE0 and HISS put its (+1/−1) level 0.3 eV under β-Ga₂O₃'s conduction edge. In dense amorphous InGaZnO₄ each method makes the lowest H⁺ stabler than the lowest H⁻ up to the conduction edge, in all eight cells, and in HSE06 no neutral atom was stable at any of 58 sites, as measured carriers and muons imply. A hydroxyl beside two trapped electrons, which was searched after that check, is stabler than the cell's lowest H⁺ at the edge in one of them in DD-PBE0 and HISS, and in none in r²SCAN or HSE06. With no bar set, H⁻'s filled level there (at the 50 or so sites where it stood out from the valence band) was on average 27% shallower in HSE06 than a measured state that grows with H but may be OH's, and 3 to 6% deeper in HISS and DD-PBE0. Five of hydrogen's harmonic wavenumbers in crystalline ZnO and In₂O₃ were 5.3% from measured ones in r²SCAN (root mean square, with the stretches' anharmonicity taken out), which just misses our bar of 5%. HSE06's gap of amorphous InGaZnO₄ is 21% under measured ones, and DD-PBE0's and HISS's are 8 to 9% over."], "members": [{"member": "cell 1, site 107", "r²SCAN": 0.3, "HSE06": 0.24, "DD-PBE0": 0.23, "HISS": 0.23}, {"member": "cell 1, site 108", "r²SCAN": 0.5, "HSE06": 0.45, "DD-PBE0": 0.49, "HISS": 0.59, "HSE06, relaxed": 0.45}, {"member": "cell 1, site 178", "r²SCAN": -0.06, "HSE06": -0.12, "DD-PBE0": -0.04, "HISS": 0.07, "HSE06, relaxed": -0.12}, {"member": "cell 1, site 80", "r²SCAN": 0.47, "HSE06": 0.4, "HISS": 0.51, "HSE06, relaxed": 0.39}, {"member": "cell 2, site 103", "HISS": -0.7}, {"member": "cell 2, site 114", "r²SCAN": -0.11, "HSE06": -0.15, "DD-PBE0": -0.11, "HISS": -0.11, "HSE06, relaxed": -0.15}, {"member": "cell 2, site 148", "r²SCAN": -0.11, "HSE06": -0.12, "DD-PBE0": -0.06, "HISS": 0.06, "HSE06, relaxed": -0.12}, {"member": "cell 2, site 154", "r²SCAN": 0.38, "HSE06": 0.3, "DD-PBE0": 0.35, "HISS": 0.46, "HSE06, relaxed": 0.3}, {"member": "cell 3, site 104", "r²SCAN": -0.3, "HSE06": -0.26, "DD-PBE0": -0.18, "HISS": 0.05, "HSE06, relaxed": -0.26}, {"member": "cell 3, site 144", "r²SCAN": -0.3, "HSE06": -0.36, "DD-PBE0": -0.36, "HISS": -0.32, "HSE06, relaxed": -0.34}, {"member": "cell 3, site 148", "r²SCAN": -0.01, "HSE06": -0.1, "DD-PBE0": -0.11, "HISS": -0.19, "HSE06, relaxed": -0.1}, {"member": "cell 3, site 165", "r²SCAN": -0.84, "HSE06": -0.93, "DD-PBE0": -0.93, "HISS": -0.96, "HSE06, relaxed": -0.93}, {"member": "cell 4, site 104", "r²SCAN": 0.08, "HSE06": 0.0, "DD-PBE0": 0.01, "HISS": -0.03, "HSE06, relaxed": -0.01}, {"member": "cell 4, site 168", "r²SCAN": -0.68, "HSE06": -0.61, "DD-PBE0": -0.5, "HISS": -0.3, "HSE06, relaxed": -0.61}, {"member": "cell 4, site 179", "r²SCAN": 0.38, "HSE06": 0.38, "DD-PBE0": 0.46, "HISS": 0.62, "HSE06, relaxed": 0.38}, {"member": "cell 4, site 93", "r²SCAN": 0.07, "HSE06": 0.11, "DD-PBE0": 0.19, "HISS": 0.35, "HSE06, relaxed": 0.1}, {"member": "cell 5, site 112", "r²SCAN": -0.38, "HSE06": -0.41, "DD-PBE0": -0.37, "HISS": -0.35, "HSE06, relaxed": -0.42}, {"member": "cell 5, site 116", "r²SCAN": -1.27, "HSE06": -1.28, "DD-PBE0": -1.21, "HISS": -1.13, "HSE06, relaxed": -1.27}, {"member": "cell 5, site 136", "r²SCAN": 0.18, "HSE06": 0.3, "DD-PBE0": 0.45, "HISS": 0.7, "HSE06, relaxed": 0.3}, {"member": "cell 5, site 165", "r²SCAN": 0.03, "HSE06": -0.02, "DD-PBE0": 0.0, "HISS": 0.04, "HSE06, relaxed": -0.02}, {"member": "cell 6, site 102", "HSE06": -0.57, "DD-PBE0": -0.49, "HISS": -0.36}, {"member": "cell 6, site 112", "r²SCAN": -0.09, "HSE06": 0.0, "DD-PBE0": 0.11, "HISS": 0.36}, {"member": "cell 6, site 126", "r²SCAN": -0.74, "HSE06": -0.86, "DD-PBE0": -0.86, "HISS": -0.87, "HSE06, relaxed": -0.82}, {"member": "cell 6, site 144", "r²SCAN": 0.02, "HSE06": -0.05, "DD-PBE0": 0.01, "HISS": 0.08, "HSE06, relaxed": -0.04}, {"member": "cell 7, site 131", "r²SCAN": 0.07, "HSE06": -0.02, "DD-PBE0": -0.02, "HISS": -0.09, "HSE06, relaxed": -0.03}, {"member": "cell 7, site 166", "r²SCAN": -0.13, "HSE06": -0.1, "DD-PBE0": -0.03, "HISS": 0.02, "HSE06, relaxed": -0.09}, {"member": "cell 7, site 179", "r²SCAN": -0.54, "HSE06": -0.53, "DD-PBE0": -0.43, "HISS": -0.29, "HSE06, relaxed": -0.52}, {"member": "cell 7, site 75", "r²SCAN": -0.64, "HSE06": -0.68, "DD-PBE0": -0.68, "HISS": -0.73, "HSE06, relaxed": -0.68}, {"member": "cell 8, site 121", "r²SCAN": -0.34, "HSE06": -0.42, "DD-PBE0": -0.43, "HISS": -0.42, "HSE06, relaxed": -0.4}, {"member": "cell 8, site 129", "r²SCAN": 0.29, "DD-PBE0": 0.3, "HISS": 0.39, "HSE06, relaxed": 0.24}, {"member": "cell 8, site 156", "r²SCAN": 0.0, "HSE06": -0.09, "DD-PBE0": -0.08, "HISS": -0.04, "HSE06, relaxed": -0.09}, {"member": "cell 8, site 83", "r²SCAN": -0.07, "HSE06": -0.21, "DD-PBE0": -0.22, "HISS": -0.28, "HSE06, relaxed": -0.21}]}, {"quantity": "the barrier of the lowest hop found at charge +1 (the proton moves to another O), in eV"}, {"quantity": "the barrier of the lowest hop found at charge −1 (from H on metal to a hydroxyl), in eV"}, {"quantity": "the barrier of the lowest hop found at charge −1 (H moves among the metals), in eV"}]}